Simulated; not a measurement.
{"formula": "AgBeAsO4", "space_group": "I-4", "property": "orbital make-up of the electronic states", "method": {"name": "r²SCAN, with Löwdin's projections of the states", "program": "our DFT code", "known_error": "In our tests on 61 crystals, our DFT code and VASP agreed within 0.05 eV on a centre and 1 point on a share nine times in ten, but another choice of orbitals often changes a share by 10 to 60% of itself, and typically moves a centre by 0.1 eV, or by 0.3 for an early metal's d and 0.7 for a metal's p."}, "notes": ["Our DFT code projects the states on free atoms' orbitals, made orthogonal by Löwdin's method, and our own script averages over energy, so counts and shares are approximate.", "A shell's centre is the mean energy of the middle 80% of its filled states, over all its element's atoms, and its marks are the means around their 10% and 90% points. Its count includes its share of the bonds, so a formally empty shell has one too.", "What a shell has below the lowest energy that is counted, as in the 2s bands of N, O and F, is left out, so its count can be short.", "Energies are from the valence-band top, and states are counted down to −12 eV, or −17 for As 4s. A shell may have gaps between its marks, so its centre is a mean and needn't be a level. Weight in a distant band can pull a mark far out, and the centre too.", "The shares of the highest filled and the lowest empty state are means over any states that are degenerate with them. Those within 0.3 eV can differ, since a flatter band nearby can outweigh that state.", "The remaining notes are on the crystal's structure and ground state.", "r²SCAN puts Cu's and Ag's filled d levels too high, so such a compound's gap is typically 0.8 to 1.5 eV too narrow, and can close."], "caution": "Some of these results are doubtful; see the notes after them.", "structure": {"cell": {"a": 4.922, "c": 7.247}, "sites": [["Ag", "2a", 0, 0, 0], ["Be", "2c", 0, 0.5, 0.25], ["As", "2b", 0, 0, 0.5], ["O", "8g", 0.1312, 0.2517, 0.3694]], "relaxed_in": "r²SCAN", "starting_structure": "a calculated one from the Alexandria database"}, "values": {"filled_shells": {"Ag 4d": {"electrons_per_atom": 9.9, "centre_eV": -1.25, "lower_mark_eV": -3.2, "upper_mark_eV": -0.4}, "As 4s": {"electrons_per_atom": 0.6, "centre_eV": -10.0, "lower_mark_eV": -10.3, "upper_mark_eV": -8.5}, "As 4p": {"electrons_per_atom": 1.2, "centre_eV": -6.21, "lower_mark_eV": -7.1, "upper_mark_eV": -3.5}, "O 2p": {"electrons_per_atom": 5.0, "centre_eV": -3.88, "lower_mark_eV": -7.3, "upper_mark_eV": -1.6}}, "shares_within_0.3_eV_of_the_valence_band_top_percent": {"Ag 4d": 66, "O 2p": 30, "As 4p": 1, "the rest": 3}, "shares_within_0.3_eV_of_the_conduction_band_bottom_percent": {"As 4s": 10, "O 2p": 8, "Ag 4d": 1, "the rest": 81}, "shares_of_the_highest_filled_state_percent": {"Ag 4d": 63, "O 2p": 35, "the rest": 2}, "shares_of_the_lowest_empty_state_percent": {"As 4s": 10, "O 2p": 6, "Ag 4d": 1, "the rest": 84}}, "ground_state": {"method": "r²SCAN", "program": "our DFT code", "energy_above_hull_meV_per_atom": 11, "magnetic_order": "none"}, "notes_on_the_results": {"notes": ["The rest of the states lies in shells that aren't named, such as most elements' outer s, or in no orbital, as between the atoms. At the conduction-band bottom it is so large that the named shells are a poor description. Most metals' empty p shells aren't projected on, so their neighbours' counts and shares take in part of that weight.", "The remaining notes are on the crystal's structure and ground state.", "The crystal lies 11 meV per atom above another structure of this formula, one built by analogy with a form of TlBeAsO₄, in space group Pna2_1."]}, "run_times": {"this_property": ["Our DFT code, r²SCAN single point with density of states (7 atoms, 7×7×7 k-mesh, 15×15×15 k-mesh for the density of states): 28 s on 16 vCPUs (Intel Xeon)."]}}